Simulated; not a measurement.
{"formula": "Pd6Ag2Sn", "space_group": "C2/m", "property": "orbital make-up of the electronic states", "method": {"name": "r²SCAN, with Löwdin's projections of the states", "program": "our DFT code", "known_error": "In our tests on 61 crystals, our DFT code and VASP agreed within 0.05 eV on a centre and 1 point on a share nine times in ten, but another choice of orbitals often changes a share by 10 to 60% of itself, and typically moves a centre by 0.1 eV, or by 0.3 for an early metal's d and 0.7 for a metal's p."}, "notes": ["Our DFT code projects the states on free atoms' orbitals, made orthogonal by Löwdin's method, and our own script averages over energy, so counts and shares are approximate.", "A shell's centre is the mean energy of the middle 80% of its filled states, over all its element's atoms, and its marks are the means around their 10% and 90% points. Its count includes its share of the bonds, so a formally empty shell has one too.", "Energies are from the Fermi level, and states are counted down to −12 eV, or −17 for Sn 5s and Sn 5p. A shell may have gaps between its marks, so its centre is a mean and needn't be a level. Weight in a distant band can pull a mark far out, and the centre too.", "Densities of states are of both spins, and are converged to about 5%, except beside narrow peaks and in dips. Those at the Fermi level are averaged over about 0.1 eV, so beside a steep edge they take in its tail.", "The rest of the states lies in shells that aren't named, such as most elements' outer s, or in no orbital, as between the atoms. Most metals' empty p shells aren't projected on, so their neighbours' counts and shares take in part of that weight.", "These states are calculated without spin–orbit coupling, which would split Sn 5p."], "structure": {"cell": {"a": 7.527, "b": 4.661, "c": 8.255, "beta": 96.33}, "sites": [["Pd", "4i", 0.001, 0, 0.673], ["Pd", "4i", 0.3324, 0, 0.8953], ["Pd", "4i", 0.3328, 0, 0.2287], ["Ag", "4i", 0.3329, 0, 0.5602], ["Sn", "2a", 0, 0, 0]], "relaxed_in": "r²SCAN", "starting_structure": "a calculated one from the Alexandria database"}, "values": {"filled_shells": {"Pd 4d": {"electrons_per_atom": 9.4, "centre_eV": -2.44, "lower_mark_eV": -4.6, "upper_mark_eV": -0.8}, "Ag 4d": {"electrons_per_atom": 9.8, "centre_eV": -4.32, "lower_mark_eV": -5.4, "upper_mark_eV": -2.2}, "Sn 5s": {"electrons_per_atom": 1.3, "centre_eV": -8.12, "lower_mark_eV": -9.3, "upper_mark_eV": -2.2}, "Sn 5p": {"electrons_per_atom": 2.5, "centre_eV": -4.07, "lower_mark_eV": -5.6, "upper_mark_eV": -1.0}}, "states_at_the_fermi_level_per_eV_per_atom": 0.36, "mean_states_per_eV_per_atom_in_ranges_from_the_fermi_level": {"−1.5 to 0 eV": 1.43, "−0.3 to 0 eV": 0.36, "0 to 0.3 eV": 0.33, "0 to 1.5 eV": 0.32}, "shares_at_the_fermi_level_percent": {"Pd 4d": 60, "Sn 5p": 13, "Ag 4d": 3, "Sn 5s": 2, "the rest": 22}, "states_at_the_fermi_level_per_eV_per_atom_of_its_element": {"Pd 4d": 0.32, "Ag 4d": 0.056, "Sn 5s": 0.065, "Sn 5p": 0.41}}, "ground_state": {"method": "r²SCAN", "program": "our DFT code", "energy_above_hull_meV_per_atom": 30, "magnetic_order": "none"}, "notes_on_the_results": {"notes": ["Within 1.5 eV of the Fermi level the density of states, per eV and atom and averaged over about 0.1 eV, is highest (2.34) at −1.20 eV. Within 1.5 eV of the Fermi level it is lowest (0.27) at the upper end of that range."]}, "run_times": {"this_property": ["Our DFT code, r²SCAN single point with density of states (9 atoms, 405 k-points, 2,312-point k-mesh for the density of states): 24 s on 16 vCPUs (AMD EPYC)."]}}